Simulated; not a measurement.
{"formula": "RaGe6N8", "space_group": "Imm2", "property": "band gap under pressure", "method": {"name": "r²SCAN, from cells of slightly less and more volume with the shape and atoms relaxed, at 0 K", "program": "dft", "known_error": "In our tests of r²SCAN on nine mostly stiff crystals without moments, the gap's dE/d ln V was on average 1.0 eV from the measured one and its dE/dP 7 meV per GPa, though a soft crystal's error per GPa can be many times that."}, "notes": ["The slopes leave out spin–orbit coupling, which can change them.", "The remaining notes are on the crystal's structure and ground state.", "Nearly all the compounds of Ra from which the hull is built are copies of like elements' compounds, so a missing competing phase is likelier than usual.", "The gap in r²SCAN is typically 20 to 30% too narrow, by our tests."], "caution": "Some of these results are doubtful; see the notes after them.", "values": {"gap_slope_with_pressure_meV_per_GPa": null, "gap_slope_with_log_volume_eV": null, "least_direct_gap_slope_with_log_volume_eV": null, "hydrostatic_bulk_modulus_GPa": 133}, "structure": {"cell": {"a": 8.365, "b": 9.813, "c": 5.121}, "sites": [["Ra", "2a", 0, 0, 0], ["Ge", "4d", 0, 0.3742, 0.4685], ["Ge", "8e", 0.2026, 0.3404, 0.9761], ["N", "4c", 0.2048, 0, 0.5495], ["N", "4d", 0, 0.3122, 0.127], ["N", "8e", 0.1833, 0.3037, 0.621]], "relaxed_in": "r²SCAN", "starting_structure": "a guess, made by putting other elements into another crystal's structure, with its cell estimated from like compounds, by learned potentials and a fit to DFT's volumes"}, "ground_state": {"method": "r²SCAN", "program": "dft", "energy_above_hull_meV_per_atom": 0, "band_gap_eV": 3.37, "band_gap_with_spin_orbit_eV": 3.37, "magnetic_order": "none"}, "notes_on_the_results": {"notes": ["With 2% less and more volume (steps of 0.02 in ln V), and the shape and atoms relaxed, the pressure changes by +2.78 and −2.55 GPa, which is a bulk modulus of 133 GPa. Each 1% of volume changes a by 0.39%, b by 0.32% and c by 0.29%.", "The r²SCAN gap changes by +130 meV when squeezed and by −196 meV when stretched. Those make no single slope. The squeezed side alone gives a dE/d ln V of −6.51 eV and the stretched side −9.82, and neither counts as a result.", "The least direct gap changes by +72 meV when squeezed and by −185 meV when stretched. Those make no single slope. The squeezed side alone gives a dE/d ln V of −3.58 eV and the stretched side −9.27, and neither counts as a result."]}, "run_times": {"this_property": ["r²SCAN relaxation in a fixed cell, 6 runs (15 atoms, 192 k-points): from 29 s (2 steps) to 92 s (7 steps) on 16 vCPUs, summing to 5.4 min.", "r²SCAN single point with band energies, 3 runs (15 atoms, 45 k-points): from 43 s to 44 s (both of those: bands at 37 k-points) on 4 vCPUs (Intel Xeon), summing to 2.2 min.", "Together these used 95 vCPU-minutes."]}}